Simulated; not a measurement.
{"guest": "Ge", "face": "ε-TaN(10-11)", "about": "Ge in place of Ta, from the face inwards. That bears on whether it gathers at the face of a growing film of TaN, or is buried in it. The face was cut from the crystal with a = 5.21, c = 2.91 Å, with N outermost.", "method": "Plane-wave PAW DFT in VASP 6.6.1, with its usual datasets at 450 eV. rev-vdW-DF2 made the structures, from the proposals of the learned potential PET-MAD. RPBE, BEEF-vdW and r²SCAN+rVV10 are single points on those, with all lengths scaled to each one's own lattice. The face is an ideal one, in a small cell with no other defect, and energies are electronic unless they say otherwise. The slab is Ta45N45, 11.6 Å thick with its lowest 33 atoms held, in a cell of 0.84 nm² by 25.2 Å. Its k-mesh is 2×2 shifted for structures and 4×4 shifted for energies, which are extrapolated from a Gaussian smearing of 0.2 eV, and have a dipole correction. The slab's runs have no spin, and each state was tested for a magnet from one start in rev-vdW-DF2. Against rev-vdW-DF2's, lengths are +0.8% in RPBE, +0.4% in BEEF-vdW, -0.2% in r²SCAN+rVV10. The guest is counted from solid Ge, and the atom that it replaces from solid Ta, which needn't be in equilibrium with this compound.", "search": "One Ta atom was replaced in each of 4 of its planes, which belong to 2 unlike sublattices. Energies are compared within each. At each site, PET-MAD relaxed 32 starts up to 1.5 Å off the site, and DFT the lowest one or two that stayed within 2.4 Å of it and left the other atoms on theirs. Any structure in which whole planes of the film had slid was set aside, even if lower, since these values are for the unfaulted film. The guest may be lower between the atoms, on top of the face, or where a neighbour has filled the site, none of which is sought here, and nor is any barrier.", "known_errors": ["Our check against measurements, mostly quoted ones, had only lone atoms in pure metals, with no halogen and only two on a lattice site. It added the interstitials' zero-point energies. For the deepest H's energy against the enthalpy of solution in the bulk, in 14 cases (H), rev-vdW-DF2 was off by a mean 0.11 eV (24% of their mean size), and by 21% in the changes between them, which met our mark. The first figure is 42% in RPBE, 52% in BEEF-vdW and 23% in r²SCAN+rVV10. For the face's state against the deepest, beside the enthalpy of segregation, in 15 cases (C, S, Si and H), rev-vdW-DF2 was off by a mean 0.29 eV (23% of their mean size), and by 56% in the changes between them, which missed our mark. The first figure is 25% in RPBE, 25% in BEEF-vdW and 30% in r²SCAN+rVV10. Those on a lattice site were off by 0.70 eV (50%) and 0.75 eV (79%), against measurements that we had marked beforehand as weak.", "In random samples, the differences between a case's states and tops moved by a mean 0.01 eV (1% of their mean size) and at most 0.10 eV, in 174 cases, with two more k-points each way in rev-vdW-DF2. Lone atoms' formation energies then moved by a mean 0.01 eV (1% of their mean size) and at most 0.14 eV, in 171 cases. The Bader charges' grid wasn't tested.", "Our DFT code, a second code with its own datasets, differed on the energies between states and tops by a mean 0.02 eV (1% of their mean size) and at most 0.14 eV, in 122 cases, and in r²SCAN+rVV10 by a mean 0.02 eV (1% of their mean size) and at most 0.15 eV, in 122 cases. It didn't repeat the formation energies.", "On lattice sites, a larger slab moved those differences in rev-vdW-DF2 by a mean 0.11 eV (13% of their mean size) and at most 0.53 eV, in 18 cases, and the formation energies by a mean 0.09 eV (5% of their mean size) and at most 0.59 eV, in 20 cases.", "Between the atoms, a larger slab moved those differences in rev-vdW-DF2 by a mean 0.08 eV (4% of their mean size) and at most 0.37 eV, in 9 cases, and the formation energies by a mean 0.05 eV (4% of their mean size) and at most 0.20 eV, in 9 cases.", "With three times the starts, on the same potential, 1 of 119 states and 1 of 15 tops were new or over 0.05 eV lower."], "sites": [{"site_under_the_outermost_atoms_Å": 0.6, "sublattice": "A", "the_guest_lies": "beside or over the vacancy, rather than in it", "formation_energy_eV": {"rev-vdW-DF2": 1.49, "RPBE": 1.34, "BEEF-vdW": 1.19, "r²SCAN+rVV10": 1.7, "range": "0.51 eV, 36% of their mean size", "signs": "agree"}, "energy_over_that_at_3.7_Å_eV": {"rev-vdW-DF2": -3.99, "RPBE": -3.82, "BEEF-vdW": -4.03, "r²SCAN+rVV10": -4.28, "range": "0.46 eV, 11% of their mean size", "signs": "agree"}, "in_rev-vdW-DF2": {"move_off_the_site_Å": 1.04, "height_over_the_clean_face's_outermost_atoms_Å": 0.26, "nearest_neighbours_Å": {"N": [1.91], "Ta": [2.81]}, "bader_charge_e": 0.51, "largest_move_of_a_film_atom_Å": 0.22, "it_and_its_neighbours_Å": "Ge 0.00 0.00 0.26; N -0.45 1.84 0.05; Ta 2.30 -0.59 -1.24"}}, {"site_under_the_outermost_atoms_Å": 0.9, "sublattice": "B", "outcome": "No minimum was found with the guest on that site. DFT's starts ended 2 with one of the film's atoms moved by over 1.5 Å."}, {"site_under_the_outermost_atoms_Å": 3.3, "sublattice": "B", "the_guest_lies": "in the site", "formation_energy_eV": {"rev-vdW-DF2": 3.98, "RPBE": 3.87, "BEEF-vdW": 3.93, "r²SCAN+rVV10": 4.34, "range": "0.47 eV, 12% of their mean size", "signs": "agree"}, "in_rev-vdW-DF2": {"move_off_the_site_Å": 0.08, "height_over_the_clean_face's_outermost_atoms_Å": -3.38, "nearest_neighbours_Å": {"N": [2.09, 2.1, 2.32], "Ta": [2.81, 2.85]}, "bader_charge_e": 0.53, "largest_move_of_a_film_atom_Å": 0.2, "it_and_its_neighbours_Å": "Ge 0.00 0.00 -3.38; N 1.68 -1.24 -3.31; N -0.06 1.87 -4.33; N -1.88 -0.74 -2.25; Ta 0.76 1.16 -0.93; Ta -0.95 -1.30 -5.73"}}, {"site_under_the_outermost_atoms_Å": 3.7, "sublattice": "A", "the_guest_lies": "in the site", "formation_energy_eV": {"rev-vdW-DF2": 5.48, "RPBE": 5.15, "BEEF-vdW": 5.22, "r²SCAN+rVV10": 5.98, "range": "0.83 eV, 15% of their mean size", "signs": "agree"}, "in_rev-vdW-DF2": {"move_off_the_site_Å": 0.12, "height_over_the_clean_face's_outermost_atoms_Å": -3.65, "nearest_neighbours_Å": {"N": [2.17, 2.26, 2.26, 2.34, 2.35, 2.48], "Ta": [2.9]}, "bader_charge_e": 0.88, "largest_move_of_a_film_atom_Å": 0.49, "it_and_its_neighbours_Å": "Ge 0.00 0.00 -3.65; N 0.77 1.98 -3.23; N -0.19 0.61 -5.82; N 1.73 -0.50 -2.28; N -1.95 -1.10 -4.33; N 0.76 -1.89 -4.83; N -0.86 0.28 -1.34; Ta -2.78 0.30 -2.88"}}], "doubts": ["Some of these results are doubtful; see the notes after them."], "notes_on_the_results": {"doubts": ["The state at 3.7 Å isn't the lowest that was found. A structure with one of the film's atoms moved by over 1.5 Å lies 0.56 eV lower, in rev-vdW-DF2 on the structures' mesh, and such structures weren't sought for themselves."]}, "run_times": ["rev-vdW-DF2 single points on a crystal at several volumes in VASP, 3 runs (1 to 6 atoms): 398 to 756 s each on 16 vCPUs (AMD EPYC).", "RPBE single points on a crystal at several volumes in VASP, 3 runs (1 to 6 atoms): 25 to 100 s each on 16 vCPUs (AMD EPYC).", "BEEF-vdW single points on a crystal at several volumes in VASP, 3 runs (1 to 6 atoms): 386 to 478 s each on 16 vCPUs (AMD EPYC).", "r²SCAN+rVV10 single points on a crystal at several volumes in VASP, 3 runs (1 to 6 atoms): 97 to 345 s each on 16 vCPUs (AMD EPYC, Intel Xeon).", "a search with the learned potential PET-MAD, 5 runs (90 atoms): 88 to 143 s each on 16 vCPUs (AMD EPYC).", "rev-vdW-DF2 relaxation of a slab in VASP, with the learned potential PET-MAD choosing the steps, 10 runs (90 atoms): 694 to 3,019 s each on 16 vCPUs (AMD EPYC, Intel Xeon).", "rev-vdW-DF2 single point on a slab in VASP, with Bader's charges by critic2, 5 runs (90 atoms): 1,136 to 1,958 s each on 16 vCPUs (AMD EPYC, Intel Xeon).", "RPBE, BEEF-vdW and r²SCAN+rVV10 single points on a slab in VASP, 4 runs (90 atoms): 4,536 to 4,887 s each on 16 vCPUs (AMD EPYC, Intel Xeon).", "rev-vdW-DF2 test for spin in VASP, 4 runs (90 atoms): 1,205 to 6,155 s each on 16 vCPUs (AMD EPYC, Intel Xeon)."]}